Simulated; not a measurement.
{"material": "amorphous SiO₂/largely crystalline HfO₂ with an oxide layer of 50% V and 50% W", "family": "dipole layers between amorphous silica and largely crystalline hafnia", "design": {"dopant": "V", "codopant": "W", "share": 50}, "added_cations_1e14_per_cm2": {"V": 3.63, "W": 3.63}, "method": "Learned potentials made this structure. NEP89 quenched the two films, and PET-MAD relaxed them, and then, with every mass set to 25 u, melted the middle of the stack at 5000 K, held it at 3200 K for 4.5 ps, cooled it to 1400 K in 9 ps and then to 100 K, and relaxed it. r²SCAN at 500 eV (PAW, Γ point, dipole correction) then relaxed it for up to 12 steps, towards 0.12 eV/Å. Atoms tagged 0 stayed where the potentials put them, and those tagged 2 moved as one body. The undoped stacks' and crystalline oxides' values were calculated beforehand in the DFT code, with the same PAW files. A threshold shift is the vacuum step of a blank, which is the same stack with a layer of HfO₂, less this stack's. Each film's order is measured by the strongest Bragg peak of its outermost 12 cations, which is 1 in a perfect crystal. With only that many atoms, even a glass has a sizeable peak by chance. They are mostly atoms that are held during the melt, so either film can be less ordered nearer the layer. A cell counts only if a chain of bonds to oxygen joins the silica to the hafnia. By our own rule, a bond is within 1.25 times the sum of two covalent radii, or 3.1 Å for Ag, Cd, Hg, Tl, Pb, Bi and Po. This test wasn't applied to the blank's cells, or to those of the check against measurements.", "check_against_measurements": "This method missed its check: for six elements, differences between mean shifts were 0.32 V off, where 0.25 was allowed and predicting no change gives 0.44. That supports a large change's direction, and not its size. The other quantities are unchecked. No measured shift was compared for V. No measured shift was compared for W.", "limits": "There is no silicon channel, gate metal or fixed charge, and the layer was put at the interface by hand. The potentials have no explicit long-range electrostatics. PET-MAD's energies favour large dipoles more than r²SCAN's do, so it probably exaggerates differences between layers. The slab's free faces can set its gap. The melt's height is fixed by an assumed volume for each oxide, which the added thickness mostly repeats.", "zero_of_the_shifts": "The blank only adds HfO₂ to HfO₂, which should shift nothing, yet its vacuum step lies 0.26 ± 0.05 V from that of the stack with no layer, for an unknown cause. So the zero of these shifts is unsure by about that much, and those from the blank were mostly more negative than the measured ones. This layer's mean shift is negative from the blank and positive from the stack with no layer, so the calculation doesn't show which way it moves a threshold.", "threshold_shift_of_all_cells_V": {"mean": -0.227, "standard_error": 0.069, "cells": 107, "mean_from_the_stack_with_no_layer": 0.031}, "r2SCAN": {"vacuum_step_hafnia_less_silica_eV": -0.42, "slab_gap_eV": 0.965, "highest_filled_state_shares": {"O": 0.94, "Si": 0.0, "Hf": 0.06, "V": 0.0, "W": 0.0}, "lowest_empty_state_shares": {"O": 0.26, "Si": 0.0, "Hf": 0.0, "V": 0.69, "W": 0.04}, "threshold_shift_V": -1.008, "largest_force_left_eV_per_angstrom": 0.059, "dopants": {"V": {"effective_coordination_number": 3.95, "oxygen_bond_angstrom": 1.749, "share_of_its_oxygens_on_Si": 0.12, "share_of_its_oxygens_on_Hf": 0.41}, "W": {"effective_coordination_number": 4.73, "oxygen_bond_angstrom": 1.849, "share_of_its_oxygens_on_Si": 0.11, "share_of_its_oxygens_on_Hf": 0.42}}, "strongest_Bragg_peak_of_the_outermost": {"Hf": 1.0, "Si": 0.46}, "fewest_bonds_to_cut_to_part_the_films": 4, "Si_O_Si_bridges": 46, "oxygens_on_one_Si": 4, "O_O_bonds": 0}, "structure_from_the_learned_potentials": {"cell_angstrom": [10.5, 10.5, 31.0], "elements": "O Si Si Si O O O Si O O O Si Si O Si O Si Si Si O Si O O Si O O O Si Si O O O O O Si O O Si O O Si O O O O Si O O Si O O O O Si O Si O O O Si Si O O Si O O O O O O O O O O O O O O O Hf O O O Hf O O O Hf O O Hf O Hf O O O O Hf O O O Hf O O Hf O O Hf Hf Hf O O O Hf O Hf O O O O O Hf Hf Hf Hf O O O Hf Hf O O Hf O O O Hf Hf Hf O Hf O O O O O O O O V V O O W O O W O O O W W O O O O V O V O O O O O", "tags": "001111000001101110010001101001100011101001111100110101001111100011011110122121111112121212212111211222211221211221212212121221111222122211212221111111111111111111111111111111", "positions_angstrom": [[3.377, 3.662, 6.177], [4.443, 4.417, 7.161], [7.174, 6.609, 9.33], [2.029, 0.513, 11.262], [6.972, 7.758, 12.437], [1.696, 6.982, 12.137], [4.053, 10.207, 8.626], [3.452, 9.07, 7.623], [10.32, 10.194, 5.991], [0.429, 7.787, 7.274], [9.6, 4.135, 7.488], [5.519, 8.515, 12.403], [4.823, 10.468, 10.052], [0.727, 4.237, 5.533], [4.646, 4.734, 13.933], [3.585, 0.698, 10.826], [0.747, 8.126, 11.501], [1.226, 7.245, 8.622], [0.24, 4.218, 8.607], [4.506, 5.401, 15.4], [5.361, 7.169, 7.105], [0.87, 9.965, 8.446], [9.397, 2.346, 5.5], [8.228, 8.342, 11.559], [0.878, 1.162, 10.273], [4.699, 8.564, 6.719], [8.526, 1.897, 11.074], [9.644, 3.925, 5.902], [10.428, 0.563, 9.121], [1.582, 9.512, 11.64], [8.975, 10.462, 9.517], [4.219, 6.012, 7.038], [7.773, 5.666, 8.133], [6.551, 6.678, 6.113], [1.671, 3.041, 12.427], [5.262, 3.686, 11.069], [9.93, 3.825, 9.916], [0.819, 9.331, 6.945], [1.894, 1.429, 12.57], [2.749, 7.837, 8.46], [1.814, 3.294, 6.38], [8.164, 7.676, 10.062], [8.251, 9.919, 18.078], [5.457, 9.533, 13.695], [6.007, 5.084, 13.133], [3.217, 6.441, 12.046], [6.019, 4.172, 6.768], [0.948, 5.666, 8.718], [7.834, 0.555, 10.516], [6.293, 0.741, 9.933], [9.992, 1.498, 7.867], [9.743, 8.153, 12.139], [1.41, 1.772, 5.969], [3.882, 4.201, 10.316], [2.364, 9.515, 6.495], [7.235, 5.285, 6.623], [4.266, 7.536, 12.582], [2.589, 3.502, 11.112], [0.544, 7.823, 9.95], [9.29, 3.31, 11.302], [6.492, 4.626, 11.653], [4.112, 3.984, 8.686], [5.928, 7.349, 8.633], [10.37, 1.303, 6.286], [6.542, 5.762, 10.527], [0.108, 3.406, 12.235], [1.483, 3.366, 7.978], [7.833, 9.923, 11.664], [5.22, 9.183, 10.955], [8.044, 4.19, 11.836], [3.61, 5.808, 10.592], [8.346, 4.826, 5.507], [1.602, 1.334, 21.833], [3.401, 5.233, 23.683], [10.4, 10.482, 23.68], [4.288, 9.09, 16.53], [6.9, 7.76, 23.492], [5.254, 6.564, 21.797], [4.9, 3.652, 21.163], [3.381, 7.788, 21.282], [6.409, 0.743, 15.929], [1.792, 7.798, 16.681], [2.014, 7.809, 19.055], [10.401, 3.759, 25.068], [10.394, 6.826, 19.793], [8.649, 2.465, 25.44], [10.33, 9.542, 19.925], [1.65, 1.095, 23.962], [9.588, 2.174, 14.23], [5.15, 7.717, 25.448], [3.401, 3.757, 25.065], [6.925, 6.809, 19.778], [5.152, 1.094, 23.962], [10.301, 1.444, 19.429], [1.567, 6.75, 21.854], [6.804, 9.742, 20.144], [3.399, 2.506, 23.479], [8.649, 0.183, 20.194], [5.368, 1.153, 21.586], [1.654, 4.905, 25.499], [3.4, 10.479, 23.677], [8.65, 6.351, 23.98], [1.65, 2.465, 25.433], [7.229, 4.447, 20.752], [1.519, 5.255, 20.449], [8.651, 10.162, 25.496], [10.401, 5.235, 23.687], [6.856, 8.068, 21.417], [10.399, 9.014, 25.075], [1.413, 0.304, 20.171], [3.441, 6.004, 20.142], [5.15, 2.464, 25.434], [10.393, 2.51, 23.481], [8.64, 5.629, 19.981], [5.151, 4.904, 25.498], [10.425, 8.136, 21.417], [10.391, 7.762, 23.494], [8.648, 7.718, 25.454], [8.429, 1.343, 21.828], [6.899, 2.508, 23.48], [8.634, 9.138, 21.646], [8.65, 1.098, 23.965], [6.838, 2.616, 21.394], [5.153, 6.346, 23.976], [6.902, 3.757, 25.068], [1.838, 9.183, 21.368], [4.967, 9.058, 21.556], [4.052, 0.759, 15.109], [7.258, 2.912, 17.857], [3.4, 9.013, 25.071], [6.902, 5.233, 23.684], [1.652, 10.16, 25.493], [0.138, 3.267, 18.738], [5.149, 10.16, 25.494], [1.648, 7.718, 25.446], [8.652, 4.906, 25.5], [5.361, 5.334, 20.042], [3.084, 2.73, 21.362], [6.901, 9.012, 25.074], [1.972, 4.178, 21.97], [1.651, 6.348, 23.976], [6.901, 10.48, 23.68], [3.398, 7.758, 23.491], [10.158, 4.326, 20.411], [9.587, 10.229, 15.728], [1.04, 5.26, 18.151], [5.466, 0.672, 18.523], [5.045, 6.033, 17.93], [0.179, 2.982, 16.731], [8.017, 10.274, 16.524], [5.494, 9.89, 15.412], [3.364, 5.245, 13.098], [2.033, 10.356, 17.987], [2.872, 8.843, 17.727], [4.542, 3.108, 14.089], [2.015, 3.375, 13.997], [5.016, 10.488, 20.047], [7.479, 1.89, 19.579], [8.665, 4.176, 18.353], [1.521, 1.23, 15.407], [3.148, 2.285, 15.103], [10.215, 1.572, 15.676], [8.498, 1.643, 16.779], [6.563, 4.207, 16.374], [6.912, 8.956, 15.864], [9.718, 7.138, 17.304], [0.65, 6.912, 17.964], [8.709, 6.62, 21.787], [5.051, 4.688, 16.962], [4.073, 8.926, 19.304], [5.46, 3.691, 18.533], [2.004, 3.294, 19.583], [3.543, 3.192, 16.561], [3.366, 0.925, 20.071]]}, "structure_after_r2SCAN": {"cell_angstrom": [10.5, 10.5, 31.0], "elements": "O Si Si Si O O O Si O O O Si Si O Si O Si Si Si O Si O O Si O O O Si Si O O O O O Si O O Si O O Si O O O O Si O O Si O O O O Si O Si O O O Si Si O O Si O O O O O O O O O O O O O O O Hf O O O Hf O O O Hf O O Hf O Hf O O O O Hf O O O Hf O O Hf O O Hf Hf Hf O O O Hf O Hf O O O O O Hf Hf Hf Hf O O O Hf Hf O O Hf O O O Hf Hf Hf O Hf O O O O O O O O V V O O W O O W O O O W W O O O O V O V O O O O O", "tags": "001111000001101110010001101001100011101001111100110101001111100011011110122121111112121212212111211222211221211221212212121221111222122211212221111111111111111111111111111111", "positions_angstrom": [[3.377, 3.662, 6.177], [4.443, 4.417, 7.161], [7.156, 6.584, 9.338], [2.017, 0.471, 11.283], [6.965, 7.709, 12.429], [1.686, 6.934, 12.14], [4.053, 10.207, 8.626], [3.452, 9.07, 7.623], [10.32, 10.194, 5.991], [0.429, 7.787, 7.274], [9.6, 4.135, 7.488], [5.509, 8.458, 12.404], [4.818, 10.428, 10.066], [0.727, 4.237, 5.533], [4.613, 4.614, 13.942], [3.575, 0.636, 10.851], [0.742, 8.084, 11.515], [1.226, 7.245, 8.622], [0.24, 4.218, 8.607], [4.49, 5.226, 15.431], [5.361, 7.169, 7.105], [0.87, 9.965, 8.446], [9.397, 2.346, 5.5], [8.224, 8.298, 11.567], [0.876, 1.132, 10.29], [4.699, 8.564, 6.719], [8.521, 1.863, 11.083], [9.644, 3.925, 5.902], [10.428, 0.563, 9.121], [1.561, 9.477, 11.671], [8.974, 10.453, 9.506], [4.219, 6.012, 7.038], [7.773, 5.666, 8.133], [6.551, 6.678, 6.113], [1.65, 3.006, 12.441], [5.246, 3.64, 11.051], [9.929, 3.795, 9.907], [0.819, 9.331, 6.945], [1.886, 1.391, 12.588], [2.749, 7.837, 8.46], [1.814, 3.294, 6.38], [8.158, 7.638, 10.068], [8.186, 9.81, 18.113], [5.462, 9.467, 13.692], [5.974, 4.993, 13.139], [3.205, 6.384, 12.067], [6.019, 4.172, 6.768], [0.948, 5.666, 8.718], [7.833, 0.522, 10.519], [6.286, 0.702, 9.95], [9.992, 1.498, 7.867], [9.736, 8.095, 12.144], [1.41, 1.772, 5.969], [3.862, 4.164, 10.318], [2.364, 9.515, 6.495], [7.235, 5.285, 6.623], [4.262, 7.475, 12.581], [2.573, 3.453, 11.113], [0.549, 7.816, 9.955], [9.276, 3.281, 11.293], [6.465, 4.585, 11.646], [4.112, 3.984, 8.686], [5.928, 7.349, 8.633], [10.37, 1.303, 6.286], [6.506, 5.732, 10.523], [0.087, 3.361, 12.23], [1.483, 3.366, 7.978], [7.85, 9.882, 11.658], [5.219, 9.135, 10.955], [8.024, 4.165, 11.803], [3.582, 5.761, 10.605], [8.346, 4.826, 5.507], [1.591, 1.184, 21.904], [3.387, 5.088, 23.769], [10.386, 10.337, 23.766], [4.238, 8.978, 16.54], [6.885, 7.616, 23.579], [5.245, 6.425, 21.877], [4.886, 3.541, 21.217], [3.358, 7.655, 21.41], [6.299, 0.607, 15.994], [1.744, 7.653, 16.737], [1.944, 7.728, 19.105], [10.386, 3.614, 25.155], [10.379, 6.708, 19.87], [8.635, 2.321, 25.526], [10.301, 9.424, 20.035], [1.636, 0.951, 24.049], [9.516, 2.134, 14.262], [5.135, 7.573, 25.534], [3.387, 3.613, 25.152], [6.906, 6.694, 19.85], [5.138, 0.95, 24.049], [10.272, 1.309, 19.478], [1.544, 6.603, 21.94], [6.777, 9.62, 20.234], [3.385, 2.362, 23.565], [8.618, 0.068, 20.291], [5.324, 1.04, 21.646], [1.64, 4.761, 25.586], [3.386, 10.335, 23.763], [8.636, 6.206, 24.066], [1.635, 2.32, 25.52], [7.211, 4.323, 20.81], [1.525, 5.11, 20.529], [8.636, 10.017, 25.583], [10.387, 5.09, 23.773], [6.847, 7.936, 21.505], [10.385, 8.87, 25.161], [1.39, 0.177, 20.238], [3.423, 5.917, 20.207], [5.136, 2.319, 25.521], [10.379, 2.366, 23.568], [8.622, 5.514, 20.039], [5.137, 4.76, 25.584], [10.404, 7.998, 21.507], [10.377, 7.617, 23.58], [8.633, 7.574, 25.541], [8.408, 1.214, 21.907], [6.885, 2.364, 23.566], [8.61, 9.004, 21.733], [8.636, 0.954, 24.051], [6.813, 2.502, 21.485], [5.138, 6.202, 24.062], [6.888, 3.613, 25.154], [1.836, 9.039, 21.422], [4.939, 8.926, 21.617], [3.952, 0.609, 15.04], [7.215, 2.792, 17.947], [3.386, 8.869, 25.158], [6.888, 5.089, 23.771], [1.637, 10.016, 25.58], [0.118, 3.137, 18.823], [5.135, 10.016, 25.581], [1.633, 7.574, 25.533], [8.638, 4.762, 25.587], [5.338, 5.226, 20.121], [3.093, 2.563, 21.447], [6.886, 8.868, 25.16], [2.009, 4.036, 22.029], [1.636, 6.203, 24.063], [6.887, 10.336, 23.766], [3.384, 7.614, 23.578], [10.149, 4.215, 20.471], [9.496, 10.152, 15.749], [1.027, 5.127, 18.226], [5.462, 0.559, 18.598], [5.024, 5.922, 17.977], [0.043, 2.88, 16.798], [7.936, 10.168, 16.564], [5.435, 9.749, 15.438], [3.35, 5.186, 13.114], [1.984, 10.23, 18.028], [2.82, 8.715, 17.78], [4.484, 2.987, 14.04], [1.97, 3.327, 14.011], [4.989, 10.347, 20.1], [7.448, 1.78, 19.671], [8.626, 4.036, 18.442], [1.427, 1.179, 15.424], [3.102, 2.158, 15.07], [10.125, 1.5, 15.705], [8.373, 1.534, 16.796], [6.575, 4.121, 16.47], [6.868, 8.832, 15.876], [9.656, 6.984, 17.427], [0.616, 6.776, 18.034], [8.688, 6.485, 21.854], [5.041, 4.567, 17.025], [4.057, 8.806, 19.318], [5.386, 3.556, 18.576], [1.98, 3.137, 19.656], [3.533, 3.007, 16.546], [3.348, 0.787, 20.116]]}, "notes_on_the_results": {"note": "This is one small cell. Its step scatters from cell to cell by 0.6 to 1.2 V, depending on the layer, so only the mean of many is a prediction. A state's shares are as the DFT code divides it among the atoms, and another division would give other shares. In 26 of the 107 cells in the mean, cutting 3 bonds or fewer would part the two films. The other 81 have a mean shift of −0.27 ± 0.08 V."}, "run_times": ["melt and quench of 2 cells with the learned potential PET-MAD, 64 runs (174 atoms): 2,150 to 5,982 s each on 4 vCPUs (AMD EPYC, Intel Xeon).", "r²SCAN relaxation, 128 runs (174 atoms): 134 to 1,128 s each on 16 vCPUs (AMD EPYC, Intel Xeon).", "HSE06 single point (174 atoms): 727 s on 16 vCPUs (AMD EPYC)."]}